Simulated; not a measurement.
{"formula": "Zr5Au3", "space_group": "P6_3/mcm", "property": "orbital make-up of the electronic states", "method": {"name": "r²SCAN, with Löwdin's projections of the states", "program": "our DFT code", "known_error": "In our tests on 61 crystals, our DFT code and VASP agreed within 0.05 eV on a centre and 1 point on a share nine times in ten, but another choice of orbitals often changes a share by 10 to 60% of itself, and typically moves a centre by 0.1 eV, or by 0.3 for an early metal's d and 0.7 for a metal's p."}, "notes": ["Our DFT code projects the states on free atoms' orbitals, made orthogonal by Löwdin's method, and our own script averages over energy, so counts and shares are approximate.", "A shell's centre is the mean energy of the middle 80% of its filled states, over all its element's atoms, and its marks are the means around their 10% and 90% points. Its count includes its share of the bonds, so a formally empty shell has one too.", "Energies are from the Fermi level, and states are counted down to −12 eV, or −17 for Zr 4d. A shell may have gaps between its marks, so its centre is a mean and needn't be a level. Weight in a distant band can pull a mark far out, and the centre too.", "Densities of states are of both spins, and are converged to about 5%, except beside narrow peaks and in dips. Those at the Fermi level are averaged over about 0.1 eV, so beside a steep edge they take in its tail.", "The rest of the states lies in shells that aren't named, such as most elements' outer s, or in no orbital, as between the atoms. Most metals' empty p shells aren't projected on, so their neighbours' counts and shares take in part of that weight.", "These states are calculated without spin–orbit coupling, which would split Au 5d."], "caution": "The crystal's structure or ground state is in some doubt; see the notes after the results.", "structure": {"cell": {"a": 8.481, "c": 5.348}, "sites": [["Zr", "4d", "1/3", "2/3", 0], ["Zr", "6g", 0.2439, 0, 0.25], ["Au", "6g", 0.6028, 0, 0.25]], "relaxed_in": "r²SCAN", "starting_structure": "a calculated one from the Alexandria database"}, "values": {"filled_shells": {"Zr 4d": {"electrons_per_atom": 3.1, "centre_eV": -1.77, "lower_mark_eV": -5.6, "upper_mark_eV": -0.3}, "Au 5d": {"electrons_per_atom": 9.4, "centre_eV": -5.42, "lower_mark_eV": -6.0, "upper_mark_eV": -4.4}}, "states_at_the_fermi_level_per_eV_per_atom": 0.85, "mean_states_per_eV_per_atom_in_ranges_from_the_fermi_level": {"−1.5 to 0 eV": 0.95, "−0.3 to 0 eV": 0.91, "0 to 0.3 eV": 0.97, "0 to 1.5 eV": 0.92}, "shares_at_the_fermi_level_percent": {"Zr 4d": 83, "Au 5d": 7, "the rest": 10}, "states_at_the_fermi_level_per_eV_per_atom_of_its_element": {"Zr 4d": 1.12, "Au 5d": 0.16}}, "ground_state": {"method": "r²SCAN", "program": "our DFT code", "energy_above_hull_meV_per_atom": 27, "magnetic_order": "ferromagnetic", "kind_of_order_is_decided_in_this_method": false}, "notes_on_the_results": {"notes": ["Within 1.5 eV of the Fermi level the density of states, per eV and atom and averaged over about 0.1 eV, is highest (1.32) at −0.45 eV. It stays above half of that from −1.13 to +1.18 eV. Within 1.5 eV of the Fermi level it is lowest (0.60) at −1.20 eV.", "The remaining notes are on the crystal's structure and ground state.", "The magnetic order is undecided, since the lowest states are too close to rank with confidence. DFT often gives a metal weak moments that the real one lacks, so this one's may not be real."]}, "run_times": {"this_property": ["Our DFT code, r²SCAN single point with density of states (16 atoms, 175 k-points, 972-point k-mesh for the density of states, spin-polarised): 1.7 min on 16 vCPUs (Intel Xeon)."]}}